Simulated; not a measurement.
{"formula": "RbIn3S5", "space_group": "P2/m", "property": "surface energy and band edges", "of": {"face": "(0 0 1)", "terminations": ["half a plane of Rb, with S at 0.44 Å beneath it as cut", "half a plane of Rb, with S at 0.76 Å beneath it as cut"]}, "method": {"name": "r²SCAN+rVV10 on a slab, with HSE06 for the band edges that are marked so", "program": "dft", "known_error": "In our tests on ten faces, ionisation energies were on average 0.4 eV off in HSE06 and 0.8 in r²SCAN, and up to 1.1 and 1.7 too low (MgO), and seven faces' affinities 0.3 and 0.4 eV off on average, and up to 0.9 and 1.2; the surface energy is untested."}, "notes": ["The band edges are the crystal's own, and leave out the face's states in the gap, which either side may hold.", "The cut leaves half of one plane on each side, and a face that ends in a whole plane can have very different values.", "The cut breaks 13.9 Rb–S (3.42 to 3.66 Å) and 4.3 In–S (2.54 to 2.63 Å) bonds per nm², for the two new faces together.", "The slab's two sides differ, so its energy and stress are their means, and any pair of numbers is in the order of the terminations.", "The slab is bare and stoichiometric. A learned potential (PET-OMat) chose its cut and starting positions, from which r²SCAN+rVV10 relaxed it, with its middle held. A reconstruction may have been missed.", "The remaining notes are on the crystal's structure and ground state.", "The gap in r²SCAN+rVV10 is typically 20 to 30% too narrow, by our tests."], "caution": "Some of these results are doubtful; see the notes after them.", "values": {"mean_surface_energy_J_per_m2": 0.42, "ionisation_energy_eV": [5.35, 5.54], "electron_affinity_eV": [3.76, 3.94], "ionisation_energy_hse06_eV": [5.67, 5.86], "electron_affinity_hse06_eV": [3.56, 3.75], "filled_surface_states_above_valence_top_eV": 0.3, "mean_tensile_surface_stress_averaged_over_directions_N_per_m": 0.3, "outer_atoms_move_out_from_slab_middle_A": [{"Rb": -0.51}, {"Rb": -0.24}]}, "structure": {"cell": {"a": 12.337, "b": 3.786, "c": 15.347, "beta": 112.49}, "sites": [["Rb", "1a", 0, 0, 0], ["Rb", "2n", 0.3628, 0.5, 0.5733], ["In", "1f", 0, 0.5, 0.5], ["In", "2m", 0.0202, 0, 0.7145], ["In", "2m", 0.3821, 0, 0.0697], ["In", "2n", 0.2778, 0.5, 0.273], ["In", "2n", 0.3251, 0.5, 0.8337], ["S", "1e", 0.5, 0.5, 0], ["S", "2m", 0.1188, 0, 0.4578], ["S", "2m", 0.2289, 0, 0.897], ["S", "2m", 0.3767, 0, 0.3735], ["S", "2m", 0.434, 0, 0.7812], ["S", "2n", 0.0586, 0.5, 0.2107], ["S", "2n", 0.1439, 0.5, 0.6782], ["S", "2n", 0.2667, 0.5, 0.1069]], "relaxed_in": "r²SCAN+rVV10", "starting_structure": "a calculated one from the Materials Project", "slab": {"atoms": 108, "thickness_A": 28.4, "surface_cell": {"a": 7.57, "b": 12.34, "gamma": 90.0}}}, "ground_state": {"method": "r²SCAN+rVV10", "program": "dft", "energy_above_hull_meV_per_atom": 0, "magnetic_order": "none"}, "notes_on_the_results": {"notes": ["Another cut of this face, which the learned potential puts about as low or lower, wasn't calculated to the end or failed a check."]}, "run_times": {"this_property": ["The learned potential PET-OMat, first guess at the structure, which DFT may not use (27 atoms): 22 s on 4 vCPUs (AMD EPYC).", "The learned potential PET-OMat, screening and relaxations of candidate slabs, 4 runs: from 2.2 min (at most 128 atoms, 1 face) to 8.1 min (at most 128 atoms, 14 faces) on 16 vCPUs, summing to 19 min.", "r²SCAN+rVV10 relaxation in a fixed cell, 7 runs (cell with vacuum): from 46 s (54 atoms, 6 k-points, 6 steps) to 3.1 min (108 atoms, 6 k-points, 6 steps) on 16 vCPUs (Intel Xeon), summing to 14 min.", "r²SCAN+rVV10 single point, 18 runs: from 13 s (54 atoms, 12 k-points) to 3.3 min (54 atoms, 75 k-points, cell with vacuum) on 16 vCPUs (Intel Xeon), summing to 18 min.", "r²SCAN+rVV10 single point with band energies, 4 runs: from 13 s (27 atoms, 18 k-points, bands at 1 k-point) to 5.7 min (108 atoms, 6 k-points, bands at 14 k-points, cell with vacuum) on 16 vCPUs (Intel Xeon), summing to 14 min.", "HSE06 single point with band energies (27 atoms, 18 k-points, bands at 2 k-points): 42 s on 32 vCPUs (Intel Xeon).", "HSE06 single point, 3 runs (2 k-points, cell with vacuum): from 92 s (54 atoms) to 7.4 min (108 atoms) on 16 vCPUs (Intel Xeon), summing to 12 min.", "Together these used 21 vCPU-hours.", "These runs were for 5 cuts of its faces together."]}}